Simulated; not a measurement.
{"material": "amorphous SiO₂/largely crystalline HfO₂ with an oxide layer of 50% P and 50% Yb, at 3.6×10¹⁴ cations/cm²", "family": "thinner and thicker dipole layers between amorphous silica and largely crystalline hafnia", "design": {"dopant": "P", "codopant": "Yb", "share": 50, "cations": 4}, "added_cations_1e14_per_cm2": {"P": 1.81, "Yb": 1.81}, "method": "Learned potentials made this structure. NEP89 quenched the two films, and PET-MAD relaxed them, and then, with every mass set to 25 u, melted the middle of the stack at 5000 K, held it at 3200 K for 4.5 ps, cooled it to 1400 K in 9 ps and then to 100 K, and relaxed it. r²SCAN in VASP at 420 eV (PAW, Γ point, dipole correction) then relaxed it for up to 12 steps, towards 0.12 eV/Å. Atoms tagged 0 stayed where the potentials put them, and those tagged 2 moved as one body. A threshold shift is the vacuum step of a blank, which is the same stack with a layer of HfO₂, less this stack's. The learned potential is poor for open 4f shells, so it melted Lu in place of Yb, and only the DFT relaxation tells the two apart. There Yb is trivalent, with its 4f electrons held in the core, so their levels are left out of the gap. In trials with P alone, at eight cations a cell, no chain of bonds joined the silica to the hafnia in 3 of 16 cells. The shift of such a cell is that of two separate faces with the oxide between them, and not of a bonded gate stack. Our DFT code has no PAW file of Eu, Gd or Yb with 4f in the core, so VASP calculated these cells. The undoped ones are our DFT code's. The blank's layer has as many cations as this one. What HSE06 adds to the blank is taken from a blank with eight. No cell was tested for whether bonds still join the silica to the hafnia.", "check_against_measurements": "At this dose the method failed its check. With La, Al and Y, mean shifts from the blank were 0.165 V off, where predicting no shift gives 0.166, though the three came out in the measured order. From the stack with no layer, which wasn't the check's zero, they were 0.05 V off. The measured values were interpolated or scaled from other doses, and the other elements and quantities are unchecked at this one. No measured shift was compared for P. No measured shift was compared for Yb.", "limits": "There is no silicon channel, gate metal or fixed charge, and the layer was put at the interface by hand. The potentials have no explicit long-range electrostatics. PET-MAD's energies favour large dipoles more than r²SCAN's do, so it probably exaggerates differences between layers. The slab's free faces can set its gap. The melt's height is fixed by an assumed volume for each oxide, which the added thickness mostly repeats.", "note": "This is one small glass. Its step scatters from glass to glass by 0.6 to 1.2 V, depending on the layer, so only the mean of many is a prediction. A state's shares are of its weight inside VASP's PAW spheres, and another division would give other shares.", "zero_of_the_shifts": "The blank only adds HfO₂ to HfO₂, which should shift nothing, yet its vacuum step lies 0.21 ± 0.05 V from that of the stack with no layer, for an unknown cause. So the zero of these shifts is unsure by about that much, and those from the blank were mostly more negative than the measured ones. This layer's mean shift is negative from the blank and positive from the stack with no layer, so the calculation doesn't show which way it moves a threshold.", "threshold_shift_of_all_cells_V": {"mean": -0.205, "standard_error": 0.078, "cells": 126, "mean_from_the_stack_with_no_layer": 0.014}, "r2SCAN": {"vacuum_step_hafnia_less_silica_eV": 0.442, "slab_gap_eV": 3.483, "highest_filled_state_shares": {"O": 0.94, "Si": 0.0, "Hf": 0.06, "Yb": 0.0, "P": 0.0}, "lowest_empty_state_shares": {"O": 0.11, "Si": 0.0, "Hf": 0.86, "Yb": 0.03, "P": 0.0}, "threshold_shift_V": -1.203, "largest_force_left_eV_per_angstrom": 0.182, "dopants": {"P": {"effective_coordination_number": 3.99, "oxygen_bond_angstrom": 1.538, "share_of_its_oxygens_on_Si": 0.0, "share_of_its_oxygens_on_Hf": 0.62}, "Yb": {"effective_coordination_number": 4.49, "oxygen_bond_angstrom": 2.179, "share_of_its_oxygens_on_Si": 0.4, "share_of_its_oxygens_on_Hf": 0.4}}, "Si_O_Si_bridges": 46, "oxygens_on_one_Si": 4, "O_O_bonds": 0}, "structure_from_the_learned_potentials": {"cell_angstrom": [10.5, 10.5, 28.0], "elements": "O Si O O O Si Si Si Si O O Si O O Si O O Si O O O Si O O O O O Si Si Si O O O O O Si O Si O Si O O O Si Si O O O Si Si O O Si O Si O O O O O O Si O O Si O O O O O O Si Hf O O Hf O Hf O Hf O O Hf O Hf O O O O O Hf Hf Hf O O Hf O O O Hf O Hf O Hf O O O O Hf Hf Hf Hf O Hf O O O Hf O O O O O Hf O Hf O O O O Hf O O O O Hf O O O O O Hf O O Yb P P Yb O O O O O O O O", "tags": "000101101000011110101101111000110100010111000001100111101000011001010111222211211122221111112221221122221111221112222112212122111112211121222211111111111111", "positions_angstrom": [[9.705, 2.914, 5.176], [5.353, 4.503, 6.587], [2.316, 9.972, 5.701], [6.234, 3.674, 10.46], [0.91, 6.389, 7.517], [9.152, 6.226, 11.95], [5.247, 0.554, 12.813], [0.956, 6.766, 5.918], [1.531, 7.177, 11.495], [6.154, 0.969, 7.782], [7.594, 1.298, 5.614], [10.492, 2.656, 8.326], [0.578, 3.699, 7.231], [7.231, 8.594, 10.166], [4.981, 2.756, 10.862], [1.472, 7.282, 9.892], [2.302, 10.072, 9.95], [9.18, 1.547, 5.953], [5.136, 9.898, 9.883], [6.654, 5.392, 6.208], [1.16, 3.74, 11.628], [2.432, 10.02, 11.536], [1.204, 1.643, 8.704], [1.344, 0.59, 12.157], [5.039, 7.822, 11.742], [5.497, 2.003, 12.175], [9.204, 4.598, 11.904], [7.882, 5.614, 7.213], [3.874, 9.891, 6.238], [2.011, 6.292, 8.702], [0.165, 6.813, 12.23], [6.324, 6.242, 9.795], [5.508, 2.968, 6.07], [2.619, 5.976, 11.853], [10.183, 0.298, 5.603], [0.75, 9.684, 6.166], [4.953, 0.424, 5.535], [7.629, 7.188, 9.512], [9.308, 1.839, 7.551], [2.437, 4.525, 11.051], [10.26, 10.481, 10.181], [3.709, 3.628, 11.303], [0.666, 5.363, 5.094], [6.073, 1.426, 6.217], [3.725, 6.947, 6.4], [9.153, 5.271, 6.368], [5.13, 4.514, 8.208], [2.234, 4.878, 9.474], [10.096, 3.455, 11.241], [10.303, 4.247, 5.91], [4.221, 5.457, 5.942], [9.972, 3.427, 9.631], [0.997, 0.081, 9.11], [9.547, 10.046, 12.772], [6.32, 4.724, 9.271], [3.804, 10.355, 7.802], [9.648, 2.019, 11.795], [2.442, 7.147, 5.464], [4.506, 8.368, 6.163], [0.769, 9.697, 7.8], [0.193, 8.203, 5.7], [5.894, 8.989, 11.004], [6.302, 10.021, 12.213], [7.91, 7.113, 7.864], [4.909, 0.551, 8.751], [2.192, 8.523, 12.116], [7.689, 4.542, 8.434], [4.481, 1.85, 9.619], [3.37, 6.848, 7.996], [3.714, 0.168, 12.258], [8.872, 6.657, 10.397], [10.2, 0.511, 11.729], [0.85, 6.58, 22.467], [0.842, 2.578, 20.899], [0.85, 5.104, 21.083], [4.348, 1.326, 22.48], [4.801, 4.413, 16.745], [4.312, 6.899, 13.428], [2.6, 5.43, 22.899], [0.881, 3.856, 18.574], [2.445, 6.941, 14.778], [9.836, 7.639, 15.231], [6.098, 3.99, 21.373], [6.1, 0.178, 22.906], [0.847, 1.323, 22.479], [7.846, 10.357, 21.085], [2.768, 4.087, 19.198], [9.542, 4.061, 19.218], [6.48, 0.955, 16.633], [3.778, 6.718, 18.033], [7.831, 4.819, 18.252], [2.808, 8.732, 15.794], [7.849, 6.579, 22.47], [4.345, 7.827, 20.892], [0.848, 10.358, 21.078], [7.826, 7.251, 15.066], [2.597, 2.62, 22.854], [7.844, 2.58, 20.894], [2.547, 3.016, 15.195], [0.527, 7.64, 18.797], [6.101, 7.87, 22.847], [7.848, 1.328, 22.478], [4.349, 10.355, 21.09], [2.598, 3.988, 21.378], [5.92, 6.711, 14.646], [4.387, 8.683, 14.536], [0.941, 5.625, 17.681], [7.57, 9.273, 14.623], [6.098, 9.241, 21.375], [9.597, 9.244, 21.364], [5.857, 4.654, 15.167], [4.559, 4.972, 18.593], [6.858, 2.877, 15.032], [4.349, 6.574, 22.474], [2.592, 7.872, 22.844], [9.591, 2.624, 22.856], [7.844, 7.829, 20.885], [0.778, 6.376, 15.756], [6.46, 6.369, 18.691], [9.599, 5.435, 22.897], [4.348, 5.103, 21.084], [7.083, 8.373, 16.831], [9.599, 7.875, 22.834], [4.251, 8.404, 18.804], [4.345, 2.576, 20.894], [2.597, 9.241, 21.37], [9.158, 6.567, 18.406], [0.493, 1.966, 14.489], [1.258, 8.047, 16.955], [6.081, 9.133, 19.286], [7.691, 7.978, 18.722], [9.6, 0.18, 22.895], [6.099, 5.428, 22.898], [9.608, 8.965, 19.135], [4.565, 4.945, 13.682], [5.933, 9.746, 15.72], [2.594, 0.178, 22.898], [6.192, 3.994, 19.225], [7.848, 5.107, 21.082], [0.851, 7.829, 20.881], [6.095, 2.621, 22.848], [9.596, 3.992, 21.378], [4.258, 9.449, 17.022], [0.726, 2.779, 16.913], [9.652, 10.062, 14.801], [1.024, 3.07, 15.408], [7.512, 2.025, 16.16], [2.552, 1.234, 14.044], [0.45, 4.471, 15.092], [8.187, 6.659, 13.128], [8.713, 1.236, 15.651], [7.604, 5.49, 16.206], [7.89, 2.97, 17.293], [4.937, 0.696, 14.376], [2.393, 8.891, 19.256], [1.683, 10.108, 15.006]]}, "structure_after_r2SCAN": {"cell_angstrom": [10.5, 10.5, 28.0], "elements": "O Si O O O Si Si Si Si O O Si O O Si O O Si O O O Si O O O O O Si Si Si O O O O O Si O Si O Si O O O Si Si O O O Si Si O O Si O Si O O O O O O Si O O Si O O O O O O Si Hf O O Hf O Hf O Hf O O Hf O Hf O O O O O Hf Hf Hf O O Hf O O O Hf O Hf O Hf O O O O Hf Hf Hf Hf O Hf O O O Hf O O O O O Hf O Hf O O O O Hf O O O O Hf O O O O O Hf O O Yb P P Yb O O O O O O O O", "tags": "000101101000011110101101111000110100010111000001100111101000011001010111222211211122221111112221221122221111221112222112212122111112211121222211111111111111", "positions_angstrom": [[9.705, 2.914, 5.176], [5.353, 4.503, 6.587], [2.316, 9.972, 5.701], [6.202, 3.701, 10.467], [0.91, 6.389, 7.517], [9.165, 6.24, 11.94], [5.282, 0.554, 12.804], [0.956, 6.766, 5.918], [1.557, 7.19, 11.483], [6.154, 0.969, 7.782], [7.594, 1.298, 5.614], [10.492, 2.656, 8.326], [0.578, 3.699, 7.231], [7.251, 8.6, 10.168], [4.967, 2.754, 10.851], [1.487, 7.301, 9.876], [2.338, 10.091, 9.938], [9.18, 1.547, 5.953], [5.174, 9.92, 9.882], [6.654, 5.392, 6.208], [1.137, 3.769, 11.613], [2.461, 10.043, 11.53], [1.204, 1.643, 8.704], [1.387, 0.64, 12.128], [5.031, 7.832, 11.715], [5.54, 1.975, 12.116], [9.183, 4.609, 11.898], [7.882, 5.614, 7.213], [3.874, 9.891, 6.238], [2.011, 6.292, 8.702], [0.19, 6.802, 12.197], [6.338, 6.253, 9.791], [5.508, 2.968, 6.07], [2.641, 5.983, 11.823], [10.183, 0.298, 5.603], [0.75, 9.684, 6.166], [4.953, 0.424, 5.535], [7.647, 7.198, 9.513], [9.308, 1.839, 7.551], [2.434, 4.525, 11.049], [10.292, 10.471, 10.192], [3.676, 3.583, 11.318], [0.666, 5.363, 5.094], [6.073, 1.426, 6.217], [3.725, 6.947, 6.4], [9.153, 5.271, 6.368], [5.13, 4.514, 8.208], [2.243, 4.88, 9.465], [10.077, 3.46, 11.245], [10.303, 4.247, 5.91], [4.221, 5.457, 5.942], [9.965, 3.427, 9.626], [1.017, 0.078, 9.116], [9.645, 10.035, 12.793], [6.319, 4.735, 9.276], [3.804, 10.355, 7.802], [9.646, 2.014, 11.788], [2.442, 7.147, 5.464], [4.506, 8.368, 6.163], [0.769, 9.697, 7.8], [0.193, 8.203, 5.7], [5.912, 8.991, 11.006], [6.332, 10.004, 12.222], [7.91, 7.113, 7.864], [4.909, 0.551, 8.751], [2.19, 8.549, 12.098], [7.689, 4.542, 8.434], [4.471, 1.862, 9.592], [3.37, 6.848, 7.996], [3.747, 0.173, 12.249], [8.897, 6.658, 10.376], [10.241, 0.522, 11.739], [0.829, 6.722, 22.36], [0.821, 2.72, 20.792], [0.829, 5.245, 20.976], [4.327, 1.468, 22.372], [4.869, 4.551, 16.688], [4.348, 6.933, 13.445], [2.578, 5.571, 22.792], [0.88, 3.967, 18.53], [2.491, 7.012, 14.738], [9.85, 7.704, 15.184], [6.076, 4.131, 21.266], [6.079, 0.32, 22.799], [0.825, 1.465, 22.372], [7.825, 10.498, 20.978], [2.757, 4.277, 19.107], [9.539, 4.19, 19.138], [6.552, 1.033, 16.58], [3.806, 6.895, 17.884], [7.824, 4.913, 18.218], [2.858, 8.8, 15.76], [7.827, 6.721, 22.363], [4.324, 7.969, 20.785], [0.827, 10.5, 20.971], [7.838, 7.336, 15.044], [2.576, 2.762, 22.746], [7.822, 2.721, 20.786], [2.626, 3.1, 15.167], [0.496, 7.771, 18.721], [6.079, 8.011, 22.74], [7.826, 1.47, 22.37], [4.328, 10.496, 20.983], [2.577, 4.13, 21.27], [5.971, 6.766, 14.588], [4.445, 8.727, 14.516], [0.919, 5.737, 17.624], [7.62, 9.367, 14.628], [6.077, 9.383, 21.268], [9.576, 9.386, 21.256], [5.938, 4.72, 15.125], [4.564, 5.14, 18.512], [6.929, 2.943, 14.98], [4.328, 6.716, 22.367], [2.571, 8.014, 22.737], [9.569, 2.766, 22.748], [7.823, 7.971, 20.778], [0.811, 6.476, 15.725], [6.44, 6.475, 18.622], [9.578, 5.576, 22.79], [4.326, 5.245, 20.977], [7.046, 8.416, 16.766], [9.577, 8.016, 22.727], [4.241, 8.559, 18.729], [4.324, 2.717, 20.787], [2.576, 9.382, 21.262], [9.141, 6.688, 18.36], [0.575, 2.092, 14.437], [1.265, 8.158, 16.877], [6.076, 9.256, 19.192], [7.671, 8.08, 18.66], [9.578, 0.322, 22.788], [6.077, 5.57, 22.791], [9.586, 9.092, 19.033], [4.619, 4.993, 13.652], [5.961, 9.842, 15.712], [2.572, 0.319, 22.791], [6.163, 4.118, 19.14], [7.826, 5.248, 20.975], [0.829, 7.97, 20.774], [6.074, 2.762, 22.741], [9.575, 4.133, 21.271], [4.264, 9.602, 16.955], [0.781, 2.927, 16.852], [9.685, 10.11, 14.825], [1.107, 3.191, 15.358], [7.574, 2.111, 16.125], [2.6, 1.316, 14.014], [0.559, 4.59, 15.016], [8.209, 6.724, 13.098], [8.792, 1.33, 15.642], [7.647, 5.575, 16.162], [7.918, 3.072, 17.25], [4.97, 0.75, 14.357], [2.377, 9.017, 19.163], [1.75, 10.18, 14.959]]}, "run_times": ["melt and quench of 2 cells with the learned potential PET-MAD, 64 runs (156 atoms): 1,892 to 5,159 s each on 4 vCPUs (AMD EPYC, Intel Xeon).", "r²SCAN relaxation in VASP, 128 runs (156 atoms): 728 to 9,802 s each on 16 vCPUs (AMD EPYC, Intel Xeon).", "HSE06 single point in VASP, 4 runs (156 atoms): 1,035 to 1,265 s each on 16 vCPUs (AMD EPYC, Intel Xeon)."]}